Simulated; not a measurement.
{"formula": "ZnSe", "space_group": "F-43m", "property": "the optical frequencies, with the atoms that move in each", "method": {"name": "lattice dynamics at Γ, starting from the crystal as relaxed in MS2", "program": "VASP 6.6.1", "run_in": "MS2", "as_run": ["VASP calculated the vibrations at Γ from displacements in MS2, for the relaxed crystal."], "in_general": "The harmonic frequencies at the zone centre of the primitive cell are calculated in the ground state's own method and magnetic order, for a metal or an insulator. They leave out the longitudinal shift, anharmonicity and the rest of the zone, so they can't show that a crystal is stable. Against 15 or more crystals' measurements, r²SCAN's and HSE06's highest frequency was typically 2 or 3% off, more if soft. Our DFT code gives the force constants, or VASP the forces on displaced atoms, from which our own scripts take them. The scripts impose the crystal's symmetry and the acoustic sum rule, and find the modes."}, "notes": ["VASP calculated the vibrations at Γ from displacements in MS2, for the relaxed crystal."], "values": {"lowest_optical_vibration_at_Γ_in_cm⁻¹": 206, "highest_vibration_at_Γ_without_the_longitudinal_shift_in_cm⁻¹": 206}, "structure": {"cell": {"a": 5.644}, "sites": [["Zn", "4a", 0, 0, 0], ["Se", "4c", 0.25, 0.25, 0.25]], "relaxed_in": "MS2", "starting_structure": "a measured one from the Crystallography Open Database"}, "notes_on_the_results": {"notes": ["Optical vibrations at Γ in cm⁻¹: 206 (×3). Its kinetic energy is 55% Zn and 45% Se. In a polar crystal these are the transverse frequencies.", "Each element's frequency in cm⁻¹, if one of its atoms moved in every primitive cell, all in step, with the other atoms held, as a root mean square over sites and directions: Zn 152 and Se 139. That leaves out the forces between an atom and its own copies, the nearest 4.0 Å away, so an atom that moved alone could be far faster. The root mean square of all the frequencies at Γ, with the three acoustic ones as zero, is 146 cm⁻¹."]}, "run_times": {"this_calculation": ["VASP, MS2 forces in one displaced cell for Γ phonons, 4 runs (2 atoms, 7×7×7 k-mesh): 28 to 40 s each on 16 vCPUs (AMD EPYC), summing to 2.2 min."]}}